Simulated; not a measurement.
{"formula": "Zr2Fe21B6", "space_group": "Fm-3m", "property": "plasma frequency and Fermi velocity", "method": {"name": "r²SCAN", "program": "The DFT code and BoltzTraP2 26.3.1", "known_error": "In our tests on 28 metals, its plasma frequencies missed the measured ones by 13% in the median and were mostly too high, most of all in the magnets Fe and FeSn, at 1.7 and 2.6 times the measured."}, "notes": ["BoltzTraP2 interpolated the bands from 413 irreducible k-points. The sums over the Fermi surface are at 300 K, without spin–orbit coupling. The plasma frequency is Drude's, unscreened. All electrons are taken to have one mean free path λ, which isn't calculated. Correlations that make electrons heavier are left out.", "These are the figures of the magnetic order that is given, and can change much with that order.", "The remaining notes are on the crystal's structure and ground state.", "r²SCAN puts the magnetic metals Cr, Fe and Co too low in energy beside many of their compounds, so one that has been made can seem unstable, most of all where that element is among its competing phases.", "r²SCAN can give a metal moments that are too large, or that the real one lacks, and can choose the wrong order."], "structure": {"cell": {"a": 10.825}, "sites": [["Zr", "8c", 0.25, 0.25, 0.25], ["Fe", "4a", 0, 0, 0], ["Fe", "32f", 0.3874, 0.3874, 0.3874], ["Fe", "48h", 0, 0.1721, 0.1721], ["B", "24e", 0.2717, 0, 0]], "relaxed_in": "r²SCAN", "starting_structure": "a calculated one from the Alexandria database"}, "values": {"plasma_frequency_eV": 2.54, "rms_fermi_velocity_1e5_m_per_s": 2.33, "resistivity_times_mean_free_path_1e-16_ohm_m2": 23.2, "spin_polarisation_of_current_percent": 58}, "ground_state": {"method": "r²SCAN", "program": "dft", "energy_above_hull_meV_per_atom": 91, "magnetic_order": "ferrimagnetic"}, "notes_on_the_results": {"notes": ["The mean plasma frequency is 2.26 eV for the majority spin and 1.17 eV for the minority spin, which add in squares. In these sums the two spins have 0.13 and 0.36 states per eV and atom, with root-mean-square velocities of 3.99 and 1.25 × 10⁵ m/s. With one relaxation time, the current's spin polarisation is 58%, in favour of the majority spin."]}, "run_times": {"this_property": ["r²SCAN single point with band energies, 15 runs (29 atoms, 7×7×7 k-mesh, spin-polarised): from 25 s (bands at 16 k-points) to 4.0 min (bands at 160 k-points) on 16 vCPUs (Intel Xeon), summing to 30 min.", "BoltzTraP2, band interpolation and Boltzmann transport, 5 runs (29 atoms): from 5 s (23 bands, 16 irreducible k-points) to 10 s (24 bands, 413 irreducible k-points) on 4 vCPUs (AMD EPYC), summing to 35 s.", "Together these used 8.1 vCPU-hours."]}}